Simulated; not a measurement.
{"material": "amorphous Zr₄₂Ti₃₄Hf₂₄", "family": "amorphous metals", "design": {"base": "Zr", "second": "Hf", "second_percent": 24, "third": "Ti", "third_percent": 34, "fourth": null, "fourth_percent": 0}, "nominal_atomic_percent": {"Hf": 24.0, "Ti": 34.0, "Zr": 42.0}, "method": "One cell of this glass, which learned potentials quenched from the melt and DFT then relaxed. One cell's values scatter about the glass's. So fast a quench leaves more disorder than a real glass has, and the composition may really crystallise or unmix. VASP then calculated the cells in r²SCAN at one k-point, without spin. A cell counts as relaxed if no force is over 0.15 eV/Å. For the moduli, our DFT code relaxed the atoms of this cell further, to a tolerance of 0.01 eV/Å, in r²SCAN at one k-point, at VASP's volume and with spin treated as in VASP. Atoms moved by up to 0.24 Å, so the moduli are of a slightly different structure from the other values'. Our DFT code then relaxed the atoms again under each of six strains, at ±1%. A cell gives no moduli if an atom then moves by over 0.15 Å. One k-point is coarse for a metal, so a finer mesh could move the moduli either way. The moduli are Voigt's averages, an upper bound. Neighbours are counted within the mean of their solid-angle shells, and their means are over the atoms. The mean bond length averages each kind of bond's median. The formation energy is from the elements' crystals and molecules, whose runs had their own cutoff and k-meshes, with no correction.", "check_against_measurements": {"summary": "Against measurements on amorphous metals, this method's mean error, and its root-mean-square error in a change, were: density 3% high and 9% (31 cases); Young's modulus 9% low and 17% (58 cases, and 2 with no value). Over amorphous materials of all sorts, they were 1% high and 2% for 50 bond lengths, and 1% high and 13% for 53 coordination numbers. No formation energy or thermal conductivity was compared. Magnetisations were compared almost only for alloys rich in Fe, Co and Ni. The spins start parallel, so a dilute alloy can keep a moment here and really be no ferromagnet, as Co₄₅Y₅₅ did, with 0.12 T. Moduli for which DFT relaxed the atoms under strain, as here, weren't compared with measurements. In those that were, a learned potential proposed how the atoms shift, which relaxes them less fully, and so gives stiffer values. So this record's method is probably further below measured moduli, on average, than that comparison shows.", "properties": {"density": {"bar": "missed, with an error in a change of 9%, against a bar of 5.5% and 80% for predicting no change", "least_change_taken_as_resolved": "10%"}, "Young's modulus": {"bar": "unchecked", "least_change_taken_as_resolved": "22%"}}}, "atoms_in_the_cell": {"Hf": 24, "Ti": 34, "Zr": 42}, "density_g_per_cm3": 7.677, "youngs_modulus_gpa": 72.691, "mean_coordination": 11.82, "mean_bond_length_angstrom": 3.076, "formation_energy_ev_per_atom": 0.142, "bulk_modulus_gpa": 97.366, "shear_modulus_gpa": 26.422, "failures": [], "structure_from_the_learned_potential": {"cubic_cell_side_angstrom": 12.812, "positions_angstrom": {"Hf": [[2.934, 11.895, 7.956], [0.342, 12.327, 10.103], [10.649, 1.399, 10.01], [11.996, 11.418, 1.098], [11.243, 10.3, 11.142], [7.201, 3.049, 6.825], [1.881, 6.941, 7.855], [9.308, 12.525, 12.181], [0.869, 4.134, 6.798], [6.249, 0.184, 11.342], [5.608, 9.095, 5.229], [7.783, 5.835, 11.737], [9.674, 4.602, 9.881], [4.631, 1.737, 5.728], [1.576, 2.085, 10.959], [7.013, 1.234, 1.1], [1.404, 10.133, 12.046], [3.018, 9.129, 9.806], [10.406, 7.346, 11.257], [9.266, 7.824, 5.516], [9.53, 9.435, 0.543], [11.775, 5.962, 8.271], [5.532, 0.815, 8.539], [7.855, 2.256, 9.767]], "Ti": [[2.012, 4.618, 9.453], [8.356, 11.709, 2.087], [12.417, 2.655, 4.54], [6.572, 6.438, 6.21], [12.495, 3.418, 9.367], [2.931, 9.267, 6.818], [6.921, 7.973, 0.608], [4.036, 1.898, 12.69], [4.837, 7.737, 7.81], [0.115, 10.48, 3.901], [4.593, 12.272, 0.778], [2.304, 11.004, 1.915], [11.556, 7.861, 3.31], [6.857, 10.697, 0.162], [4.411, 10.075, 12.209], [5.758, 8.091, 11.021], [9.283, 2.88, 12.421], [10.338, 10.352, 3.191], [9.591, 2.797, 4.754], [8.014, 12.201, 9.401], [3.085, 5.632, 2.249], [1.768, 0.249, 0.361], [8.944, 5.414, 7.031], [4.711, 9.017, 2.134], [0.294, 9.422, 9.116], [5.869, 4.206, 4.729], [5.279, 5.621, 0.19], [0.396, 0.499, 2.764], [10.682, 10.227, 5.824], [8.437, 5.387, 4.271], [8.317, 11.414, 4.739], [12.26, 8.581, 0.64], [6.451, 3.326, 12.078], [6.714, 4.931, 9.001]], "Zr": [[7.223, 1.454, 4.059], [7.773, 8.979, 3.101], [11.904, 4.555, 12.016], [0.462, 11.026, 6.731], [0.324, 6.094, 1.304], [0.947, 5.667, 4.239], [5.521, 10.501, 9.195], [3.406, 12.459, 10.754], [4.184, 4.509, 7.285], [1.265, 3.056, 1.747], [3.064, 7.604, 0.031], [7.821, 7.334, 8.877], [3.505, 0.867, 2.906], [4.47, 3.166, 10.101], [7.803, 4.097, 1.846], [12.49, 1.091, 7.468], [10.077, 1.162, 2.213], [0.008, 8.146, 5.828], [10.649, 11.6, 8.425], [3.633, 6.849, 5.209], [11.12, 5.361, 5.099], [3.05, 10.812, 4.577], [1.838, 8.313, 2.917], [8.259, 9.642, 10.598], [10.988, 4.019, 2.283], [10.534, 8.571, 8.263], [4.296, 6.102, 10.185], [1.702, 0.663, 5.348], [7.925, 9.954, 7.338], [4.984, 3.378, 2.135], [11.978, 1.458, 12.683], [8.59, 0.463, 6.909], [11.027, 0.002, 4.843], [0.629, 7.092, 10.864], [9.554, 6.645, 1.661], [2.581, 4.552, 12.36], [5.956, 6.497, 3.041], [2.488, 2.005, 8.069], [2.84, 3.55, 4.443], [5.759, 11.568, 3.279], [5.635, 11.859, 6.267], [10.416, 3.066, 7.431]]}}, "structure_relaxed_by_dft": {"cubic_cell_side_angstrom": 12.821, "positions_angstrom": {"Hf": [[2.465, 11.773, 7.99], [0.28, 12.288, 10.308], [10.825, 1.461, 10.336], [11.901, 11.717, 0.656], [11.109, 10.271, 10.949], [7.293, 3.062, 6.9], [1.814, 6.858, 7.686], [9.207, 12.5, 12.152], [0.818, 3.895, 6.821], [6.191, 0.203, 11.361], [5.59, 9.069, 5.169], [7.754, 5.851, 11.722], [9.735, 4.574, 9.981], [4.725, 1.731, 5.793], [1.552, 2.038, 11.132], [7.069, 1.265, 1.036], [1.166, 9.948, 11.989], [2.867, 9.066, 9.801], [10.383, 7.371, 11.305], [9.29, 7.823, 5.548], [9.613, 9.5, 0.535], [11.746, 5.934, 8.245], [5.626, 0.884, 8.589], [8.011, 2.099, 9.879]], "Ti": [[2.007, 4.755, 9.412], [8.256, 11.636, 2.025], [12.531, 2.749, 4.374], [6.612, 6.451, 6.231], [12.592, 3.433, 9.466], [2.754, 9.282, 6.835], [7.105, 7.998, 0.595], [3.961, 1.922, 12.731], [4.803, 7.802, 7.779], [0.294, 10.414, 3.094], [4.721, 12.273, 0.878], [2.637, 10.612, 1.582], [11.496, 7.834, 3.35], [6.844, 10.659, 0.026], [4.279, 10.091, 12.219], [5.706, 8.055, 11.171], [9.284, 3.01, 12.556], [10.539, 10.529, 3.099], [9.611, 2.933, 4.945], [7.916, 12.083, 9.453], [3.196, 5.618, 2.261], [1.846, 0.13, 0.447], [9.019, 5.371, 7.025], [4.925, 9.04, 2.026], [0.322, 9.543, 8.655], [5.911, 4.263, 4.806], [5.255, 5.698, 0.194], [0.384, 0.468, 2.784], [10.539, 10.272, 5.811], [8.47, 5.417, 4.261], [8.412, 11.498, 4.682], [12.246, 8.512, 0.774], [6.422, 3.346, 12.06], [6.822, 4.848, 9.011]], "Zr": [[7.267, 1.572, 4.026], [7.934, 8.998, 3.14], [12.028, 4.755, 12.033], [0.253, 11.146, 6.121], [0.349, 5.965, 1.569], [1.022, 5.625, 4.389], [5.432, 10.37, 9.298], [3.354, 12.431, 10.79], [4.235, 4.467, 7.378], [1.633, 3.033, 1.856], [2.914, 7.568, 0.033], [7.805, 7.281, 8.862], [3.487, 0.77, 2.966], [4.493, 3.217, 10.155], [7.749, 4.086, 1.859], [12.638, 0.996, 7.65], [9.872, 1.102, 2.102], [0.005, 8.256, 5.658], [10.573, 11.788, 8.354], [3.727, 6.793, 5.296], [11.151, 5.409, 5.126], [3.012, 10.878, 4.463], [2.06, 8.234, 3.117], [8.185, 9.493, 10.583], [10.852, 3.944, 2.398], [10.424, 8.676, 8.27], [4.379, 6.146, 10.111], [1.733, 0.858, 5.447], [7.814, 10.003, 7.256], [4.99, 3.333, 2.193], [12.123, 1.973, 0.301], [8.328, 0.433, 6.831], [11.006, 0.198, 4.838], [0.531, 7.164, 10.659], [9.614, 6.6, 1.571], [2.547, 4.594, 12.322], [6.025, 6.524, 3.036], [2.614, 1.908, 8.263], [2.994, 3.614, 4.514], [5.841, 11.605, 3.522], [5.221, 11.725, 6.475], [10.446, 2.947, 7.634]]}}, "run_times": ["tight r²SCAN relaxation in our DFT code, 3 runs (100 atoms): 55 to 204 s each on 16 vCPUs (AMD EPYC).", "r²SCAN relaxations in our DFT code at a strain of each sign, 13 runs (100 atoms): 95 to 349 s each on 16 vCPUs (AMD EPYC, Intel Xeon)."]}